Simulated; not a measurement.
{"series": "Groups on a site of S, in monolayer SnS₂", "what_changes": "what is put in", "about": "These values are gathered from the members' own records, and the series may have further members that aren't given here. A pair of members is compared in the methods that have both. The methods disagree on it if two put it in opposite orders, each by more than any stated margin, and it's otherwise too close to tell if one is within that margin. Signs are counted likewise. A percentage is null where the mean size is within the margin. Agreement between methods doesn't show that they're right.", "quantities": [{"quantity": "the neutral defect's formation energy, with every element from its own phase, in eV", "methods_and_checks": ["Plane-wave DFT, of single defects or pairs in free-standing monolayers, in cells of 72 to 252 sites at Γ, with no spin–orbit coupling. Each charge's lowest shape and spin was searched for, and charged cells are corrected to a lone defect. HSE06, r²SCAN+rVV10 and rev-vdW-DF2 are relaxed on their own lattices. The screened hybrid, whose exact exchange follows the sheet's screening, is a single point on HSE06's structure. X_Y is X on a site of Y, v a vacancy, ad an adatom and i an interstitial. The levels missed their lab check, by about 15% of the gap against 12 that were measured on substrates, and ordered those no better than chance. HSE06's type of doping was right in 24 of 26 cases. No formation energy was checked against a measurement."], "members": [{"member": "CH_S", "HSE06": 3.56, "r²SCAN+rVV10": 3.41, "rev-vdW-DF2": 3.28}, {"member": "CH₂_S", "HSE06": 1.68, "r²SCAN+rVV10": 1.73, "rev-vdW-DF2": 1.67}, {"member": "NH_S", "HSE06": 0.45, "r²SCAN+rVV10": 0.25, "rev-vdW-DF2": 0.34}, {"member": "CH₃_S", "note": "The defect overlaps its images, so this value depends on the cell's size. In r²SCAN+rVV10 it moves by +0.15 eV from Γ to the zone's boundary. In r²SCAN+rVV10 and rev-vdW-DF2 a carrier spreads over the cell, unlike in HSE06. At the charge 0, r²SCAN+rVV10 has another shape or spin than HSE06, and rev-vdW-DF2 starts from that.", "HSE06": 1.59, "r²SCAN+rVV10": 1.59, "rev-vdW-DF2": 1.28}, {"member": "NH₂_S", "note": "The defect overlaps its images, so this value depends on the cell's size. In r²SCAN+rVV10 it moves by +0.20 eV from Γ to the zone's boundary. In r²SCAN+rVV10 and rev-vdW-DF2 a carrier spreads over the cell, unlike in HSE06.", "HSE06": 0.64, "r²SCAN+rVV10": 0.42, "rev-vdW-DF2": 0.25}, {"member": "OH_S", "note": "A carrier spreads over the cell, so this value depends on the cell's size. In r²SCAN+rVV10 it moves by +0.18 eV from Γ to the zone's boundary.", "HSE06": -1.27, "r²SCAN+rVV10": -1.6, "rev-vdW-DF2": -1.81}, {"member": "NH₃_S", "note": "At the charge 0 the same atoms were 0.2 eV lower as another defect, in r²SCAN+rVV10, which isn't counted.", "HSE06": 0.4, "r²SCAN+rVV10": 0.43, "rev-vdW-DF2": 0.14}, {"member": "CN_S", "HSE06": 3.51, "r²SCAN+rVV10": 3.26, "rev-vdW-DF2": 2.92}, {"member": "CO_S", "HSE06": 1.0, "r²SCAN+rVV10": 0.87, "rev-vdW-DF2": 0.45}, {"member": "N₂_S", "note": "At the charge 0 the same atoms were 1.1 eV lower as another defect, in HSE06, which isn't counted.", "HSE06": 2.91, "r²SCAN+rVV10": 2.53, "rev-vdW-DF2": 1.99}, {"member": "NO_S", "HSE06": 1.14, "r²SCAN+rVV10": 0.58, "rev-vdW-DF2": 0.46}, {"member": "O₂_S", "HSE06": -2.02, "r²SCAN+rVV10": -2.45, "rev-vdW-DF2": -2.52}], "agreement": {"margin": 0.1, "all methods": {"on_each_member's_sign": {"agree": 12, "disagree": 0}, "on_each_pair's_order": {"agree": 60, "disagree": 2, "too_close_to_tell": 4}}, "r²SCAN+rVV10 against HSE06": {"on_each_member's_sign": {"agree": 12, "disagree": 0}, "on_each_pair's_order": {"agree": 61, "disagree": 1, "too_close_to_tell": 4}, "mean_difference": -0.214, "mean_absolute_difference_as_percent_of_the_mean_size": 13.5, "mean_absolute_difference_in_changes_between_members_as_percent_of_their_mean_size": 11.3}, "rev-vdW-DF2 against HSE06": {"on_each_member's_sign": {"agree": 12, "disagree": 0}, "on_each_pair's_order": {"agree": 61, "disagree": 0, "too_close_to_tell": 5}, "mean_difference": -0.428, "mean_absolute_difference_as_percent_of_the_mean_size": 25.5, "mean_absolute_difference_in_changes_between_members_as_percent_of_their_mean_size": 14.9}}}, {"quantity": "the (+1/0) level, in eV above the middle of each method's own gap", "methods_and_checks": ["Plane-wave DFT, of single defects or pairs in free-standing monolayers, in cells of 72 to 252 sites at Γ, with no spin–orbit coupling. Each charge's lowest shape and spin was searched for, and charged cells are corrected to a lone defect. HSE06, r²SCAN+rVV10 and rev-vdW-DF2 are relaxed on their own lattices. The screened hybrid, whose exact exchange follows the sheet's screening, is a single point on HSE06's structure. X_Y is X on a site of Y, v a vacancy, ad an adatom and i an interstitial. The levels missed their lab check, by about 15% of the gap against 12 that were measured on substrates, and ordered those no better than chance. HSE06's type of doping was right in 24 of 26 cases. No formation energy was checked against a measurement."], "members": [{"member": "CH_S", "note": "HSE06's gap is 2.52 eV. In HSE06 the charge 0 is never the lowest (negative U).", "HSE06": 0.23, "screened hybrid": 0.01, "r²SCAN+rVV10": -0.18, "rev-vdW-DF2": 0.11}, {"member": "CH₂_S", "note": "HSE06's gap is 2.52 eV. In HSE06 and the screened hybrid the perfect sheet's own level for trapped holes is deeper than this one or within 0.2 eV of it, so in this step the defect holds them little better, if at all. In HSE06 the charge +1 is never the lowest (negative U).", "HSE06": -1.16, "screened hybrid": -1.14, "r²SCAN+rVV10": -1.05, "rev-vdW-DF2": -0.9}, {"member": "NH_S", "note": "No such level was found in or near the gap."}, {"member": "CH₃_S", "note": "HSE06's gap is 2.52 eV. The defect overlaps its images, so this value depends on the cell's size. In r²SCAN+rVV10 it moves by +0.13 eV from Γ to the zone's boundary. In r²SCAN+rVV10, rev-vdW-DF2 and r²SCAN+rVV10 with spin–orbit coupling a carrier spreads over the cell, unlike in HSE06. At the charge 0, r²SCAN+rVV10 has another shape or spin than HSE06, and rev-vdW-DF2 starts from that.", "HSE06": 0.76, "screened hybrid": 0.74, "r²SCAN+rVV10": 0.59, "rev-vdW-DF2": 0.37}, {"member": "NH₂_S", "note": "HSE06's gap is 2.52 eV. The defect overlaps its images, so this value depends on the cell's size. In r²SCAN+rVV10 it moves by +0.18 eV from Γ to the zone's boundary. In r²SCAN+rVV10, rev-vdW-DF2 and r²SCAN+rVV10 with spin–orbit coupling a carrier spreads over the cell, unlike in HSE06.", "HSE06": 0.79, "screened hybrid": 0.76, "r²SCAN+rVV10": 0.59, "rev-vdW-DF2": 0.37}, {"member": "OH_S", "note": "HSE06's gap is 2.52 eV. A carrier spreads over the cell, so this is a shallow, band-like level whose depth is mostly set by the cell's size, above all in the screened hybrid. In r²SCAN+rVV10 it moves by +0.17 eV from Γ to the zone's boundary.", "HSE06": 0.83, "screened hybrid": 0.89, "r²SCAN+rVV10": 0.58, "rev-vdW-DF2": 0.36}, {"member": "NH₃_S", "note": "HSE06's gap is 2.52 eV. In rev-vdW-DF2 a carrier spreads over the cell, unlike in HSE06. At the charge 0 the same atoms were 0.2 eV lower as another defect, in r²SCAN+rVV10, which isn't counted.", "HSE06": 0.3, "screened hybrid": 0.33, "r²SCAN+rVV10": 0.28, "rev-vdW-DF2": 0.16}, {"member": "CN_S", "note": "HSE06's gap is 2.52 eV.", "HSE06": 0.74, "screened hybrid": 0.71, "r²SCAN+rVV10": 0.52, "rev-vdW-DF2": 0.38}, {"member": "CO_S", "note": "HSE06's gap is 2.52 eV.", "HSE06": 0.04, "screened hybrid": 0.04, "r²SCAN+rVV10": -0.04, "rev-vdW-DF2": -0.11}, {"member": "N₂_S", "note": "Its atoms didn't stay as named."}, {"member": "NO_S", "note": "HSE06's gap is 2.52 eV. In HSE06 at the charge 0 the group has parted, so this level includes breaking its bond. At the charge +1, r²SCAN+rVV10 has another shape or spin than HSE06, and rev-vdW-DF2 starts from that. In that shape the group has parted. At the charge +1 the same atoms were 0.4 eV lower as another defect, in HSE06, which isn't counted.", "HSE06": -0.53, "screened hybrid": -0.71, "r²SCAN+rVV10": -0.77, "rev-vdW-DF2": -0.61}, {"member": "O₂_S", "note": "HSE06's gap is 2.52 eV. At the charge +1, r²SCAN+rVV10 has another shape or spin than HSE06, and rev-vdW-DF2 starts from that. In HSE06 the charge +1 is never the lowest (negative U).", "HSE06": -0.9, "screened hybrid": -0.93, "r²SCAN+rVV10": -0.96, "rev-vdW-DF2": -0.85}], "agreement": {"margin": 0.1, "all methods": {"on_each_member's_sign": {"agree": 8, "disagree": 1, "too_close_to_tell": 1}, "on_each_pair's_order": {"agree": 36, "disagree": 1, "too_close_to_tell": 8}}, "screened hybrid against HSE06": {"on_each_member's_sign": {"agree": 8, "disagree": 0, "too_close_to_tell": 2}, "on_each_pair's_order": {"agree": 37, "disagree": 0, "too_close_to_tell": 8}, "mean_difference": -0.04, "mean_absolute_difference_as_percent_of_the_mean_size": 9.9, "mean_absolute_difference_in_changes_between_members_as_percent_of_their_mean_size": 11.3}, "r²SCAN+rVV10 against HSE06": {"on_each_member's_sign": {"agree": 8, "disagree": 1, "too_close_to_tell": 1}, "on_each_pair's_order": {"agree": 36, "disagree": 1, "too_close_to_tell": 8}, "mean_difference": -0.154, "mean_absolute_difference_as_percent_of_the_mean_size": 28.0, "mean_absolute_difference_in_changes_between_members_as_percent_of_their_mean_size": 19.9}, "rev-vdW-DF2 against HSE06": {"on_each_member's_sign": {"agree": 9, "disagree": 0, "too_close_to_tell": 1}, "on_each_pair's_order": {"agree": 37, "disagree": 0, "too_close_to_tell": 8}, "mean_difference": -0.182, "mean_absolute_difference_as_percent_of_the_mean_size": 38.9, "mean_absolute_difference_in_changes_between_members_as_percent_of_their_mean_size": 31.6}}}, {"quantity": "the (0/-1) level, in eV above the middle of each method's own gap", "methods_and_checks": ["Plane-wave DFT, of single defects or pairs in free-standing monolayers, in cells of 72 to 252 sites at Γ, with no spin–orbit coupling. Each charge's lowest shape and spin was searched for, and charged cells are corrected to a lone defect. HSE06, r²SCAN+rVV10 and rev-vdW-DF2 are relaxed on their own lattices. The screened hybrid, whose exact exchange follows the sheet's screening, is a single point on HSE06's structure. X_Y is X on a site of Y, v a vacancy, ad an adatom and i an interstitial. The levels missed their lab check, by about 15% of the gap against 12 that were measured on substrates, and ordered those no better than chance. HSE06's type of doping was right in 24 of 26 cases. No formation energy was checked against a measurement."], "members": [{"member": "CH_S", "note": "HSE06's gap is 2.52 eV. In HSE06 the charge 0 is never the lowest (negative U).", "HSE06": -0.29, "screened hybrid": -0.26, "r²SCAN+rVV10": -0.21, "rev-vdW-DF2": -0.15}, {"member": "CH₂_S", "note": "HSE06's gap is 2.52 eV.", "HSE06": 1.52, "screened hybrid": 1.54}, {"member": "NH_S", "note": "No such level was found in or near the gap."}, {"member": "CH₃_S", "note": "HSE06's gap is 2.52 eV. In r²SCAN+rVV10, rev-vdW-DF2 and r²SCAN+rVV10 with spin–orbit coupling a carrier spreads over the cell, unlike in HSE06. At the charge 0, r²SCAN+rVV10 has another shape or spin than HSE06, and rev-vdW-DF2 starts from that.", "HSE06": 1.11, "screened hybrid": 1.17, "r²SCAN+rVV10": 1.14, "rev-vdW-DF2": 0.97}, {"member": "NH₂_S", "note": "HSE06's gap is 2.52 eV. In r²SCAN+rVV10 and r²SCAN+rVV10 with spin–orbit coupling a carrier spreads over the cell, unlike in HSE06.", "HSE06": 1.2, "screened hybrid": 1.25, "r²SCAN+rVV10": 1.17}, {"member": "OH_S", "note": "HSE06's gap is 2.52 eV. A carrier spreads over the cell at one of the two charges, so this value depends on the cell's size.", "HSE06": 1.3, "screened hybrid": 1.27}, {"member": "NH₃_S", "note": "HSE06's gap is 2.52 eV. At the charge 0 the same atoms were 0.2 eV lower as another defect, in r²SCAN+rVV10, which isn't counted.", "HSE06": 1.37, "screened hybrid": 1.34, "r²SCAN+rVV10": 1.2}, {"member": "CN_S", "note": "HSE06's gap is 2.52 eV.", "HSE06": 1.19, "screened hybrid": 1.21, "r²SCAN+rVV10": 1.02, "rev-vdW-DF2": 0.84}, {"member": "CO_S", "note": "HSE06's gap is 2.52 eV.", "HSE06": 1.34, "screened hybrid": 1.3, "r²SCAN+rVV10": 1.13, "rev-vdW-DF2": 1.01}, {"member": "N₂_S", "note": "Its atoms didn't stay as named."}, {"member": "NO_S", "note": "HSE06's gap is 2.52 eV.", "HSE06": 0.5, "screened hybrid": 0.52, "r²SCAN+rVV10": 0.44, "rev-vdW-DF2": 0.38}, {"member": "O₂_S", "note": "No such level was found in or near the gap."}], "agreement": {"margin": 0.1, "all methods": {"on_each_member's_sign": {"agree": 9, "disagree": 0}, "on_each_pair's_order": {"agree": 22, "disagree": 0, "too_close_to_tell": 14}}, "screened hybrid against HSE06": {"on_each_member's_sign": {"agree": 9, "disagree": 0}, "on_each_pair's_order": {"agree": 24, "disagree": 0, "too_close_to_tell": 12}, "mean_difference": 0.0111, "mean_absolute_difference_as_percent_of_the_mean_size": 3.1, "mean_absolute_difference_in_changes_between_members_as_percent_of_their_mean_size": 7.3}, "r²SCAN+rVV10 against HSE06": {"on_each_member's_sign": {"agree": 7, "disagree": 0}, "on_each_pair's_order": {"agree": 13, "disagree": 0, "too_close_to_tell": 8}, "mean_difference": -0.0757, "mean_absolute_difference_as_percent_of_the_mean_size": 10.7, "mean_absolute_difference_in_changes_between_members_as_percent_of_their_mean_size": 20.9}, "rev-vdW-DF2 against HSE06": {"on_each_member's_sign": {"agree": 5, "disagree": 0}, "on_each_pair's_order": {"agree": 8, "disagree": 0, "too_close_to_tell": 2}, "mean_difference": -0.16, "mean_absolute_difference_as_percent_of_the_mean_size": 24.4, "mean_absolute_difference_in_changes_between_members_as_percent_of_their_mean_size": 30.1}}}]}